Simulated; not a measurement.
{"formula": "RbInZrBr6", "space_group": "P-31c", "property": "electric field gradients and quadrupole couplings", "method": {"name": "r²SCAN+rVV10", "program": "dft", "known_error": "In our tests on 74 crystals, 83 quadrupole couplings of various elements lay typically 10% from the measured ones, and within 25% four times in five, though small ones can be far off."}, "notes": ["The gradients are for atoms at rest. Vzz is the tensor's principal value of largest size. A coupling is the size of eQVzz/h, for the isotope's tabulated quadrupole moment Q (Stone, IAEA, INDC(NDS)-0833, 2021).", "Spin–orbit coupling is left out, which can move the gradients at and beside In. In our tests it moved some heavy elements' by next to nothing, and Bi's in Bi₂Se₃ by over half.", "The remaining notes are on the crystal's structure and ground state.", "The gap of a halide in r²SCAN+rVV10 is typically 25 to 35% too narrow, by our tests."], "structure": {"cell": {"a": 7.861, "c": 12.643}, "sites": [["Rb", "2b", 0, 0, 0], ["In", "2c", "1/3", "2/3", 0.25], ["Zr", "2d", "2/3", "1/3", 0.25], ["Br", "12i", 0.0549, 0.3974, 0.6299]], "relaxed_in": "r²SCAN+rVV10", "starting_structure": "a calculated one from the Alexandria database"}, "values": {"sites": {"Rb": {"Vzz_1e21_V_per_m2": 1.44, "asymmetry": 0.0, "isotope": "87Rb", "quadrupole_coupling_size_MHz": 4.65, "highest_NQR_line_MHz": 2.33}, "In": {"Vzz_1e21_V_per_m2": 2.18, "asymmetry": 0.0, "isotope": "115In", "quadrupole_coupling_size_MHz": 40.6, "highest_NQR_line_MHz": 6.77}, "Zr": {"Vzz_1e21_V_per_m2": 0.162, "asymmetry": 0.0, "isotope": "91Zr", "quadrupole_coupling_size_MHz": 0.691, "highest_NQR_line_MHz": 0.207}, "Br": {"Vzz_1e21_V_per_m2": 12.0, "asymmetry": 0.75, "Vzz_axis": "towards a neighbouring Zr", "isotope": "79Br", "quadrupole_coupling_size_MHz": 89.2, "highest_NQR_line_MHz": 48.6}}}, "ground_state": {"method": "r²SCAN+rVV10", "program": "dft", "energy_above_hull_meV_per_atom": 65, "magnetic_order": "none"}, "notes_on_the_results": {"notes": ["By Löwdin's projections, Br's p orbital along the axis of Vzz holds 1.73 electrons, and the two across it 1.84 each on average. These counts move charge from anions to cations, so they compare only between sites with like neighbours, and to about 0.03 electron. In our tests an imbalance of under 0.2 electron followed the gradient poorly."]}, "run_times": {"this_property": ["r²SCAN+rVV10 single point with electric field gradients (18 atoms, 75 k-points): 6 s on 16 vCPUs (AMD EPYC).", "r²SCAN+rVV10 single point (18 atoms, 75 k-points): 22 s on 16 vCPUs (Intel Xeon).", "Together these used 7.5 vCPU-minutes."]}}